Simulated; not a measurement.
{"formula": "Tl2BiSbSe4", "space_group": "Imma", "property": "Bader charges", "method": {"name": "r²SCAN+rVV10, with Bader's analysis of the density", "program": "our DFT code", "known_error": "In our tests on over 100 crystals, our DFT code's and VASP's mean charges of an element differed by 0.01 e in the median, and by about 0.3 e at most, in perchlorates, where our DFT code's match a calculation with all the electrons."}, "notes": ["A Bader charge is not an oxidation state: in a salt it's usually smaller, and in an alloy it also counts how the atoms share the space.", "Our own script averages the atoms' charges, and gives any maximum of the density on a bond between two like atoms of a non-metal or metalloid to those atoms.", "Electrons between the atoms, as in an electride, count as an atom's unless the density has a maximum there.", "The values leave out spin–orbit coupling."], "caution": "The crystal's structure or ground state is in some doubt; see the notes after the results.", "structure": {"cell": {"a": 8.604, "b": 8.688, "c": 12.228}, "sites": [["Tl", "4a", 0, 0, 0], ["Tl", "4c", 0.25, 0.25, 0.25], ["Bi", "4b", 0, 0, 0.5], ["Sb", "4d", 0.25, 0.25, 0.75], ["Se", "8h", 0, 0.0227, 0.742], ["Se", "8i", 0.2337, 0.25, 0.5116]], "relaxed_in": "r²SCAN+rVV10", "starting_structure": "a calculated one from the Alexandria database"}, "values": {"mean_charges_e": {"Tl": 0.54, "Bi": 1.11, "Sb": 0.99, "Se": -0.8}, "mean_basin_volumes_Å3": {"Tl": 29.0, "Bi": 24.5, "Sb": 23.5, "Se": 30.6}}, "ground_state": {"method": "r²SCAN+rVV10", "program": "our DFT code", "energy_above_hull_meV_per_atom": 18, "magnetic_order": "none"}, "notes_on_the_results": {"notes": ["The remaining notes are on the crystal's structure and ground state.", "The ground state's bands, in r²SCAN+rVV10, touch or overlap only slightly, and that functional can close a real gap."]}, "run_times": {"this_property": ["Our DFT code, r²SCAN+rVV10 single point with Bader charges (16 atoms, 192 k-points): 32 s on 16 vCPUs (Intel Xeon)."]}}